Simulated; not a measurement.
{"formula": "HoCr4Al8", "space_group": "I4/mmm", "property": "relaxed structure and formation energy", "method": {"name": "r²SCAN", "program": "our DFT code", "known_error": "On magnetic metals in our tests, it missed measured formation enthalpies by 0.08 eV per atom and volumes by 2% on average."}, "notes": ["A learned potential took the relaxation's first steps, and DFT finished it. No distortion of lower symmetry was looked for, except any that an order of spins or orbitals brings, so the crystal may be unstable against one.", "The hull is built from a list of measured and predicted phases of these elements, in the same method. Most of those were relaxed by a learned potential and then loosely by DFT, which in a few left the potential's cell as it was.", "The states at the Fermi level are averaged over about 0.1 eV.", "A label such as Al1 counts that element's sites, in the structure's order.", "Our list of phases has no other structure of this formula, so none was compared.", "Ho is calculated as trivalent, with its 4f electrons held in the core, so their moment and levels are left out. Its PAW file is pslibrary's, regenerated with an added f projector that was set by agreement with VASP.", "r²SCAN can give a metal moments that are too large, or that the real one lacks, and can choose the wrong order."], "values": {"formation_energy_eV_per_atom": -0.304, "energy_above_hull_meV_per_atom": 0, "band_gap_eV": 0.0, "states_at_fermi_level_per_eV_per_atom": 0.28, "unenhanced_sommerfeld_coefficient_mJ_per_K2_per_mol_of_atoms": 0.67, "density_g_per_cm3": 4.66, "volume_Å3_per_atom": 16.13, "magnetic_order_without_4f_moments": "antiferromagnetic", "kind_of_order_is_decided_in_this_method": true, "net_moment_without_4f_moments_μB_per_formula_unit": 0.0, "dimensions_of_bonding": 3, "is_polar": false, "nearest_neighbours_Å": {"Cr–Cr": 2.59, "Cr–Al": 2.6, "Al–Al": 2.73, "Ho–Al": 3.13}, "neighbours": {"Ho": "12 Al (4 at 3.13 and 8 at 3.29 Å) and 8 Cr at 3.43 Å", "Cr": "2 Cr at 2.59 Å, 8 Al (4 at 2.60 and 4 at 2.74 Å) and 2 Ho at 3.43 Å [icosahedron]", "Al1": "9 Al (5 at 2.73 to 2.83 and 4 at 3.23 Å), 4 Cr at 2.74 Å and 1 Ho at 3.13 Å", "Al2": "4 Cr at 2.60 Å, 6 Al (2 at 2.82, 2 at 2.83 and 2 at 2.86 Å) and 2 Ho at 3.29 Å [distorted icosahedron]"}, "lowest_mixture_of_other_formulas": [{"formula": "CrAl", "space_group": "Pm-3m", "share_of_atoms": 0.462, "formation_energy_eV_per_atom": -0.232, "structure_is_by_analogy": true}, {"formula": "CrAl3", "space_group": "I4/mmm", "share_of_atoms": 0.308, "formation_energy_eV_per_atom": -0.201, "structure_is_from": "the Materials Project"}, {"formula": "HoAl2", "space_group": "Fd-3m", "share_of_atoms": 0.231, "formation_energy_eV_per_atom": -0.58, "structure_is_from": "the Materials Project"}], "energy_above_that_mixture_meV_per_atom": -1}, "structure": {"cell": {"a": 8.995, "c": 5.183}, "sites": [["Ho", "2a", 0, 0, 0], ["Cr", "8f", 0.25, 0.25, 0.25], ["Al", "8i", 0.3482, 0, 0], ["Al", "8j", 0.275, 0.5, 0]], "relaxed_in": "r²SCAN", "before_relaxation": {"source": "a calculated one from the Materials Project", "space_group": "I4/mmm", "cell": {"a": 8.907, "c": 5.063}, "sites": [["Ho", "2a", 0, 0, 0], ["Cr", "8f", 0.25, 0.25, 0.25], ["Al", "8i", 0.3354, 0, 0], ["Al", "8j", 0.2777, 0.5, 0]]}}, "notes_on_the_results": {"notes": ["The formation energy is relative to hcp Ho (with weak ferromagnetic 5d moments in r²SCAN; another order or stacking of that metal may lie slightly lower), antiferromagnetic bcc Cr and fcc Al.", "Formation energies here have false steps from one lanthanide to the next. The energy above the hull mostly cancels these steps. r²SCAN puts the magnetic metals Cr, Fe and Co too low in energy beside many of their compounds, so one that has been made can seem unstable, most of all where that element is among its competing phases. In our tests, the formation energies of CoSb, Co₂P, Zr₂Co, HfCo₂, FeGe, FeSi and Cr₃Si lay about 0.1 to 0.2 eV per atom above measured ones, but those of Pt's alloys with Cr or Fe (CrPt₃, FePt, FePt₃ and Fe₃Pt) lay about as far below. These calculations overstate the lanthanides' contraction. In our r²SCAN tests against measured cells, insulators' volumes were typically 2% too large with Pr or Nd and 1 to 2% too small with Dy to Tm, against 0.5% too large with Y, La or Lu."]}, "run_times": {"relaxation_and_ground_state": ["The learned potential PET-OMat, first guess at the structure, which DFT may not use (13 atoms): 7 s on 4 vCPUs (Intel Xeon).", "Our DFT code, r²SCAN single point, 6 runs (13 atoms): from 10 s (256 k-points, light settings) to 69 s (256 k-points, spin-polarised, light settings) on 4 vCPUs, summing to 3.4 min.", "Our DFT code, r²SCAN single point, 21 runs (spin-polarised): from 7 s to 43 s (both of those: 26 atoms, 128 k-points, light settings) on 16 vCPUs, summing to 7.2 min.", "Our DFT code, r²SCAN relaxation, 5 runs (spin-polarised): from 23 s (13 atoms, 160 k-points, 6 steps) to 8.6 min (26 atoms, 96 k-points, 7 steps) on 16 vCPUs, summing to 16 min.", "Our DFT code, r²SCAN single point with band energies (26 atoms, 250 k-points, bands at 77 k-points, spin-polarised): 28 s on 16 vCPUs (AMD EPYC).", "Together these used 6.6 vCPU-hours."]}}